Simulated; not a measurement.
{"formula": "Nb3NiSi3", "space_group": "C2/m", "property": "orbital make-up of the electronic states", "method": {"name": "r²SCAN, with Löwdin's projections of the states", "program": "our DFT code", "known_error": "In our tests on 61 crystals, our DFT code and VASP agreed within 0.05 eV on a centre and 1 point on a share nine times in ten, but another choice of orbitals often changes a share by 10 to 60% of itself, and typically moves a centre by 0.1 eV, or by 0.3 for an early metal's d and 0.7 for a metal's p."}, "notes": ["Our DFT code projects the states on free atoms' orbitals, made orthogonal by Löwdin's method, and our own script averages over energy, so counts and shares are approximate.", "A shell's centre is the mean energy of the middle 80% of its filled states, over all its element's atoms, and its marks are the means around their 10% and 90% points. Its count includes its share of the bonds, so a formally empty shell has one too.", "Energies are from the Fermi level, and states are counted down to −12 eV, or −17 for Nb 4d and Si 3p. A shell may have gaps between its marks, so its centre is a mean and needn't be a level. Weight in a distant band can pull a mark far out, and the centre too.", "Densities of states are of both spins, and are converged to about 5%, except beside narrow peaks and in dips. Those at the Fermi level are averaged over about 0.1 eV, so beside a steep edge they take in its tail.", "The rest of the states lies in shells that aren't named, such as most elements' outer s, or in no orbital, as between the atoms. Most metals' empty p shells aren't projected on, so their neighbours' counts and shares take in part of that weight."], "values": {"filled_shells": {"Nb 4d": {"electrons_per_atom": 4.4, "centre_eV": -2.88, "lower_mark_eV": -6.7, "upper_mark_eV": -0.7}, "Ni 3d": {"electrons_per_atom": 8.9, "centre_eV": -2.87, "lower_mark_eV": -4.6, "upper_mark_eV": -1.2}, "Si 3p": {"electrons_per_atom": 2.8, "centre_eV": -4.46, "lower_mark_eV": -7.8, "upper_mark_eV": -2.1}}, "states_at_the_fermi_level_per_eV_per_atom": 0.49, "mean_states_per_eV_per_atom_in_ranges_from_the_fermi_level": {"−1.5 to 0 eV": 0.51, "−0.3 to 0 eV": 0.4, "0 to 0.3 eV": 0.5, "0 to 1.5 eV": 0.56}, "shares_at_the_fermi_level_percent": {"Nb 4d": 75, "Ni 3d": 10, "Si 3p": 9, "the rest": 6}, "states_at_the_fermi_level_per_eV_per_atom_of_its_element": {"Nb 4d": 0.86, "Ni 3d": 0.33, "Si 3p": 0.1}}, "structure": {"cell": {"a": 9.554, "b": 3.642, "c": 12.456, "beta": 110.24}, "sites": [["Nb", "4i", 0.0094, 0, 0.3756], ["Nb", "4i", 0.1063, 0, 0.921], ["Nb", "4i", 0.2487, 0, 0.2259], ["Ni", "4i", 0.2679, 0, 0.6045], ["Si", "4i", 0.364, 0, 0.4581], ["Si", "4i", 0.3823, 0, 0.9242], ["Si", "4i", 0.467, 0, 0.7661]], "relaxed_in": "r²SCAN", "starting_structure": "a calculated one from the Alexandria database"}, "ground_state": {"method": "r²SCAN", "program": "our DFT code", "energy_above_hull_meV_per_atom": 42, "magnetic_order": "none"}, "notes_on_the_results": {"notes": ["Within 1.5 eV of the Fermi level the density of states, per eV and atom and averaged over about 0.1 eV, is highest (0.85) at the upper end of that range. Within 1.5 eV of the Fermi level it is lowest (0.27) at −0.35 eV."]}, "run_times": {"this_property": ["Our DFT code, r²SCAN single point with density of states (14 atoms, 11×11×11 k-mesh, 20×20×20 k-mesh for the density of states): 3.7 min on 16 vCPUs (AMD EPYC)."]}}